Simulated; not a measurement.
{"formula": "Sc3TiRu4", "space_group": "R-3m", "property": "Mössbauer parameters", "of": {"nucleus": "99Ru"}, "method": {"name": "r²SCAN", "program": "dft", "known_error": "In our tests its isomer shifts missed 11 measured ones by 0.06 mm/s on average, of a range of 1.9."}, "notes": ["The parameters are for atoms at rest. Velocities are for the γ ray of 89.4 keV. The coupling is eQVzz, for the excited level's tabulated quadrupole moment Q of +231 mb (Stone, IAEA, INDC(NDS)-0833, 2021). A site's number counts its element's sites in the structure's order.", "The isomer shift is against Ru metal, from the density at the nucleus by a straight line that is fitted to the measured shifts of 11 sites. Four of those are complex ions, which we calculated in salts of our own choice. We haven't compared this nucleus's calculated couplings with measured ones."], "structure": {"cell": {"a": 4.465, "c": 21.895}, "sites": [["Sc", "3a", 0, 0, 0], ["Sc", "6c", 0, 0, 0.2495], ["Ti", "3b", 0, 0, 0.5], ["Ru", "6c", 0, 0, 0.1279], ["Ru", "6c", 0, 0, 0.3785]], "relaxed_in": "r²SCAN", "starting_structure": "a calculated one from the Alexandria database"}, "values": {"sites": {"Ru1": {"isomer_shift_mm_per_s": -0.07, "quadrupole_coupling_mm_per_s": 0.13, "Vzz_1e21_V_per_m2": 1.69, "asymmetry": 0, "Vzz_axis": "along c (towards a neighbouring Sc)"}, "Ru2": {"isomer_shift_mm_per_s": -0.08, "quadrupole_coupling_mm_per_s": -0.11, "Vzz_1e21_V_per_m2": -1.39, "asymmetry": 0, "Vzz_axis": "along c (along its bonds to Sc and Ti)"}}, "mean_isomer_shift_mm_per_s": -0.08}, "ground_state": {"method": "r²SCAN", "program": "dft", "energy_above_hull_meV_per_atom": 9, "magnetic_order": "none"}, "notes_on_the_results": {"notes": ["By Löwdin's projections, Ru1's d orbitals hold 7.55 electrons, and dxy + dx²−y² − (dxz + dyz)/2 − dz² is −0.05, with z along the axis of Vzz; Ru2's d orbitals hold 7.60 electrons, and dxy + dx²−y² − (dxz + dyz)/2 − dz² is +0.06, with z along the axis of Vzz. These counts move charge from anions to cations, so they compare only between sites with like neighbours, and to about 0.03 electron. A positive imbalance makes Vzz more positive, but uneven p orbitals, which aren't counted, often outweigh it."]}, "run_times": {"this_property": ["r²SCAN single point with electric field gradients (8 atoms, 2,916 k-points): 12 s on 16 vCPUs (AMD EPYC).", "r²SCAN single point with electric field gradients (8 atoms, 1,372 k-points): 32 s on 4 vCPUs (Intel Xeon).", "r²SCAN single point (8 atoms, 864 k-points): 35 s on 4 vCPUs (Intel Xeon).", "Together these used 7.7 vCPU-minutes."]}}